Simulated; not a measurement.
{"formula": "Co3CdN", "space_group": "Pm-3m", "property": "magnetic ground state among collinear orders", "method": {"name": "r²SCAN", "program": "dft", "known_error": "On metals of V to Ni other than oxides and halides in our tests, it told rightly whether a magnet has a net moment or is an antiferromagnet in 82 of 96, made strong magnets' net moments 14% too large on average, and gave moments to 13 of 22 that have no magnetic order. Its competing phases and elements may have used one too. Put on one zero, their energies agreed within 0.13 meV per atom in nine of ten, but about one magnetic run in fifty ended in another state."}, "notes": ["The moments are spins alone, and a site's is that within a sphere whose radius is about 0.4 of its atom's shortest bond.", "Moments that are too large can reverse the polarisation's sign, as they do in iron.", "In our tests r²SCAN made most magnetic metals' net moments too large, a few by over half. A weak moment can be several times too large, and even a large one may not be real.", "r²SCAN puts the magnetic metals Cr, Fe and Co too low in energy beside many of their compounds, so this crystal's energy above the hull may be too high."], "caution": "Some of these results are doubtful; see the notes after them.", "structure": {"cell": {"a": 3.822}, "sites": [["Co", "3c", 0, 0.5, 0.5], ["Cd", "1a", 0, 0, 0], ["N", "1b", 0.5, 0.5, 0.5]], "relaxed_in": "r²SCAN", "starting_structure": "a measured one from the Crystallography Open Database"}, "values": {"magnetic_order": "ferromagnetic", "kind_of_order_is_decided_in_this_method": true, "net_moment_μB_per_formula_unit": 3.76, "magnetisation_T": 0.78, "site_moments_μB": {"Co": 1.25, "Cd": -0.06, "N": 0.12}, "spin_polarisation_at_fermi_level_percent": -49, "list_of_orders": [{"order": "parallel spins", "energy_meV_per_magnetic_atom": 0}, {"order": "spins opposed in 1/3 of the Co–Co pairs at 2.70 Å and 1/3 of the bridged Co–Co pairs at 3.82 Å", "energy_meV_per_magnetic_atom": 58}, {"order": "spins opposed in 1/4 of the Co–Co pairs at 2.70 Å and half of the bridged Co–Co pairs at 3.82 Å", "energy_meV_per_magnetic_atom": 72}, {"order": "spins opposed in half of the Co–Co pairs at 2.70 Å and all of the bridged Co–Co pairs at 3.82 Å", "energy_meV_per_magnetic_atom": 142}]}, "ground_state": {"method": "r²SCAN", "program": "dft", "energy_above_hull_meV_per_atom": 77}, "notes_on_the_results": {"notes": ["By their coarse meshes of k-points, the list's energies can be several meV off.", "The polarisation is averaged over about 0.1 eV, and is negative since it favours the minority spin.", "The pairs that N bridges at over 140° are Co–N–Co at 3.82 Å (180°).", "This is the lowest state found from seven collinear starts. The list's distances and energies, per Co, are from rougher runs with fewer k-points, on the structure relaxed from parallel spins. With the two compared states relaxed and with the full k-points, the best other state lies 46 meV per Co higher. The list leaves out further states, from +143 up."]}}